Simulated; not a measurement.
{"formula": "TiFeSb", "space_group": "Pnma", "property": "relaxed structure and formation energy", "method": {"name": "r²SCAN", "program": "dft", "known_error": "On magnetic metals in our tests, it missed measured formation enthalpies by 0.08 eV per atom and volumes by 2% on average. Its competing phases and elements may have used any of our builds. Put on one zero, their energies agreed within 0.13 meV per atom in nine of ten, but about one magnetic run in fifty ended in another state."}, "notes": ["The values with spin–orbit coupling rest on a further run, with no atom moved and the spins started along c. All the others leave it out.", "The hull is built from a list of measured and predicted phases of these elements, in the same method. Most of those were relaxed by a learned potential and then loosely by DFT, which in a few left the potential's cell as it was.", "In our tests the cohesive energies of 22 transition metals missed by 0.4 eV per atom on average, and a compound carries its elements' errors in proportion.", "The states at the Fermi level are averaged over about 0.1 eV.", "The formation energy is relative to ω-Ti (lower in r²SCAN than its usual form), ferromagnetic bcc Fe and rhombohedral Sb.", "r²SCAN puts the magnetic metals Cr, Fe and Co too low in energy beside many of their compounds, so one that has been made can seem unstable, most of all where that element is among its competing phases. In our tests, the formation energies of CoSb, Co₂P, Zr₂Co, HfCo₂, FeGe, FeSi and Cr₃Si lay about 0.1 to 0.2 eV per atom above measured ones, but those of Pt's alloys with Cr or Fe (CrPt₃, FePt, FePt₃ and Fe₃Pt) lay about as far below.", "r²SCAN can give a metal moments that are too large, or that the real one lacks, and can choose the wrong order."], "structure": {"cell": {"a": 6.638, "b": 4.239, "c": 7.285}, "sites": [["Ti", "4c", 0.0027, 0.25, 0.241], ["Fe", "4c", 0.1293, 0.25, 0.5743], ["Sb", "4c", 0.2407, 0.25, 0.9112]], "relaxed_in": "r²SCAN", "before_relaxation": {"source": "a guess, made by putting other elements into a known structure and scaling its cell", "space_group": "Pnma", "cell": {"a": 6.567, "b": 4.116, "c": 7.16}, "sites": [["Ti", "4c", 0.0039, 0.25, 0.2055], ["Fe", "4c", 0.1443, 0.25, 0.5623], ["Sb", "4c", 0.2704, 0.25, 0.8911]]}}, "values": {"formation_energy_eV_per_atom": -0.265, "energy_above_hull_meV_per_atom": 113, "cohesive_energy_eV_per_atom": 4.23, "band_gap_eV": 0.0, "states_at_fermi_level_per_eV_per_atom": 0.38, "unenhanced_sommerfeld_coefficient_mJ_per_K2_per_mol_of_atoms": 0.89, "density_g_per_cm3": 7.31, "volume_Å3_per_atom": 17.08, "magnetic_order": "antiferromagnetic", "kind_of_order_is_decided_in_this_method": true, "net_moment_μB_per_formula_unit": 0.0, "formation_energy_with_spin_orbit_eV_per_atom": -0.263, "band_gap_with_spin_orbit_eV": 0.0, "states_at_fermi_level_with_spin_orbit_per_eV_per_atom": 0.38, "dimensions_of_bonding": 3, "is_polar": false, "nearest_neighbours_Å": {"Fe–Sb": 2.56, "Ti–Fe": 2.57}, "neighbours": {"Ti": "3 Fe (1 at 2.57 and 2 at 2.66 Å), 6 Sb at 2.87 to 3.07 Å and 2 Ti at 3.32 Å", "Fe": "4 Sb (1 at 2.56 and 3 at 2.58 Å), 3 Ti (1 at 2.57 and 2 at 2.66 Å) and 2 Fe at 2.93 Å", "Sb": "4 Fe (1 at 2.56 and 3 at 2.58 Å) and 6 Ti at 2.87 to 3.07 Å"}, "lowest_mixture_of_other_formulas": [{"formula": "TiSb", "space_group": "P6_3/mmc", "share_of_atoms": 0.667, "formation_energy_eV_per_atom": -0.567, "structure_is_from": "the Materials Project"}, {"formula": "Fe", "share_of_atoms": 0.333}], "energy_above_that_mixture_meV_per_atom": 113}, "notes_on_the_results": {"notes": ["DFT reaches this structure both by itself and after a learned potential has taken the relaxation's first steps. No distortion of lower symmetry was looked for, except any that an order of spins or orbitals brings, so the crystal may be unstable against one.", "Another structure of this formula, one from the Materials Project in space group F-43m, lies 91 meV per atom below the crystal. That structure has a formation energy of −0.356 eV per atom and 18.0 Å³ per atom, and is listed with 3 atoms in its primitive cell. On its own mesh of k-points, that structure's gap is zero in r²SCAN (a full calculation may find another magnetic order, and a gap that differs by about 1 eV). The Materials Project or the COD lists a sample in that space group.", "The relaxed crystal is itself among the listed phases, one built by analogy with a form of TiFeP."]}, "run_times": {"relaxation_and_ground_state": ["The learned potential PET-OMat, first guess at the structure, which DFT may not use (12 atoms): 10 s on 4 vCPUs (Intel Xeon).", "r²SCAN single point, 4 runs (12 atoms, spin-polarised): from 62 s (54 k-points) to 3.6 min (160 k-points, light settings) on 4 vCPUs (Intel Xeon), summing to 8.1 min.", "r²SCAN single point (12 atoms, 144 k-points, spin-polarised, light settings): 2.0 min on 16 vCPUs (Intel Xeon).", "r²SCAN relaxation, 4 runs (spin-polarised): from 28 s (12 atoms, 200 k-points, 6 steps) to 59 s (12 atoms, 90 k-points, 6 steps) on 16 vCPUs (Intel Xeon), summing to 3.2 min.", "r²SCAN single point, 8 runs (12 atoms, light settings): from 19 s (144 k-points) to 58 s (144 k-points, spin-polarised) on 4 vCPUs (Intel Xeon), summing to 6.0 min.", "r²SCAN single point, 14 runs (spin-polarised): from 11 s (24 atoms, 72 k-points, light settings) to 38 s (12 atoms, 432 k-points) on 16 vCPUs, summing to 4.8 min.", "r²SCAN single point with band energies (12 atoms, 432 k-points, bands at 304 k-points, spin-polarised): 54 s on 16 vCPUs (Intel Xeon).", "r²SCAN single point with density of states (12 atoms, 108 k-points, 864-point k-mesh for the density of states, spin-polarised): 13 s on 16 vCPUs (AMD EPYC).", "r²SCAN+SOC single point with density of states (12 atoms, 108 k-points, 864-point k-mesh for the density of states): 70 s on 16 vCPUs (Intel Xeon).", "Together these used 4.2 vCPU-hours."]}}